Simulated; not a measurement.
{"formula": "Ba2NiRuO6", "space_group": "P6_3/mmc", "property": "band gap", "method": {"name": "HSE06, without phonons or spin–orbit coupling", "program": "dft", "known_error": "In our tests HSE06 left no gap in two magnets that are measured to have one of about 1 eV or more."}, "notes": ["The calculation keeps the crystal's symmetry, so it could miss a gap that needs orbitals or charges to order, or atoms to pair.", "Spin–orbit coupling, which is left out, can open a gap in a partly filled 4d or 5d shell.", "An atomic sphere holds only a third to three quarters of a 4d or 5d ion's spin.", "The remaining notes are on the crystal's structure and ground state.", "r²SCAN+U can choose the wrong magnetic order, or give one to a crystal that really has none."], "caution": "The crystal's structure or ground state is in some doubt; see the notes after the results.", "structure": {"cell": {"a": 5.696, "c": 18.943}, "sites": [["Ba", "2a", 0, 0, 0], ["Ba", "2c", "1/3", "2/3", 0.25], ["Ba", "4f", "1/3", "2/3", 0.6193], ["Ni", "4f", "1/3", "2/3", 0.058], ["Ru", "4e", 0, 0, 0.1775], ["O", "6g", 0.5, 0, 0], ["O", "6h", 0.8511, 0.7022, 0.25], ["O", "12k", 0.1643, 0.3286, 0.1257]], "relaxed_in": "r²SCAN+U (U = 2.4 eV on Ni)", "starting_structure": "a calculated one from the Materials Project"}, "values": {"band_gap_eV": 0.0, "sizes_of_the_largest_moments_within_atomic_spheres_μB": {"Ru": 1.49, "Ni": 1.43, "O": 0.28}}, "ground_state": {"method": "r²SCAN+U", "program": "dft", "energy_above_hull_meV_per_atom": 55, "band_gap_eV": 0.0, "magnetic_order": "antiferromagnetic", "kind_of_order_is_decided_in_this_method": false}, "notes_on_the_results": {"notes": ["The remaining notes are on the crystal's structure and ground state.", "Another structure of this formula, one from Alexandria in space group Fm-3m, lies 33 meV per atom below the crystal.", "The magnetic order is undecided, since the lowest states are too close to rank with confidence.", "The Ru ions lie on a symmetry axis and, by a rough count from the net moment, may have their d level partly filled, and no run started from a Jahn–Teller distortion that alternates from ion to ion. So r²SCAN+U could have missed a gap that needs such a distortion, or an order of the orbitals or charges.", "The ground state's Fermi level lies about 0.8 eV below a gap of about 0.4 eV, with 4 holes between them for every 40 atoms.", "The crystal comes out as a metal with its U, which suits insulators: a U favours moments, and an order of charges or orbitals that would open a gap can be missed.", "The ground state leaves out spin–orbit coupling, which is strong on Ru, and can change or remove the moments, and with them the order and any gap."]}, "run_times": {"this_property": ["HSE06 single point with band energies, 2 runs (40 atoms, 32 k-points, bands at 5 k-points, spin-polarised): 3.0 to 4.4 min each on 32 vCPUs (Intel Xeon).", "PBEsol+U single point, 6 runs (40 atoms, 9 k-points, spin-polarised): 13 to 32 s each on 4 vCPUs (Intel Xeon), summing to 2.5 min.", "PBEsol+U search for the lowest filling of the orbitals (40 atoms, 9 k-points, spin-polarised, light settings): 2.5 min on 4 vCPUs (Intel Xeon).", "Together these used 4.2 vCPU-hours."]}}